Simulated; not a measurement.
{"formula": "Y3CuSiS7", "space_group": "P6_3", "property": "point defect", "of": {"defect": "Zr on Y's site"}, "method": {"name": "r²SCAN supercell at one k-point, searched from several starting structures in PBEsol, corrected for its size, and set against HSE06's band edges", "program": "VASP 6.6.1, with our DFT code for the band edges and the permittivity, and pydefect 0.10.1 for the correction"}, "notes": ["Charges from +1 to −1 were calculated, in a supercell of 48 atoms whose images lie 9.9 Å apart. There, at one mean-value k-point, away from Γ, VASP relaxed eleven defect structures with PBEsol, and then, with r²SCAN, the best at each charge that the defect held. A relaxation stops, often at its first step in the second functional, once it is predicted to gain under 4 meV more in the first or 8 meV in the second, and that gain is counted. One that runs out of steps may have up to 50 meV left. The size correction (after Kumagai and Oba) uses a static permittivity of 14.5 to 17.0 by axis.", "The remaining notes are on the crystal's structure and ground state.", "r²SCAN puts Cu's and Ag's filled d levels too high, so such a compound's gap is typically 0.6 to 1.1 eV too narrow, and can close."], "caution": "Some of these results are doubtful; see the notes after them.", "values": {"host_band_gap_eV": 2.75, "stable_charges": [1, 0], "further_charges_may_be_stable": true, "transition_levels": [{"charges": "+1/0", "above_valence_band_eV": 1.98, "below_conduction_band_eV": 0.77, "kind": "electron localised at the defect"}], "formation_energy_with_fermi_level_at_valence_band_top_eV": {"+1": -0.88, "0": 1.1, "-1": 4.28}, "formation_energy_with_fermi_level_in_mid_gap_eV": 0.5, "growth_for_these_energies": {"favours_the_defect": "most", "chemical_potentials_from_elements_at_0_K_eV": {"Zr": -3.1, "Y": -4.39}, "in_equilibrium_with": ["elemental Si", "solid Cu₄Si from our own calculations", "solid SiS₂ from the Materials Project", "solid CuZr₄S₈ from the Materials Project"]}, "unpaired_electrons": {"+1": 0, "0": 1}, "capture_of_a_carrier": {"charge_before": 0, "captures": "hole", "zero_phonon_line_eV": 1.98, "relaxation_energy_eV": 0.32, "mean_phonon_energy_meV": 31, "huang_rhys_factor": 10.3, "classical_barrier_to_nonradiative_capture_eV": 2.17, "emission_peak_if_radiative_eV": 1.66, "emission_width_at_300_K_eV": 0.32}}, "structure": {"cell": {"a": 9.887, "c": 5.704}, "sites": [["Y", "6c", 0.1291, 0.3574, 0], ["Cu", "2a", 0, 0, 0.4558], ["Si", "2b", "1/3", "2/3", 0.5892], ["S", "2b", "1/3", "2/3", 0.2209], ["S", "6c", 0.0941, 0.2565, 0.4713], ["S", "6c", 0.1072, 0.5835, 0.7375]], "relaxed_in": "r²SCAN", "starting_structure": "a calculated one from the Materials Project"}, "ground_state": {"method": "r²SCAN", "program": "our DFT code", "energy_above_hull_meV_per_atom": 0, "magnetic_order": "none"}, "notes_on_the_results": {"notes": ["Aligned by the mean electrostatic potential, HSE06's valence-band top lies 0.52 eV below r²SCAN's, and its conduction-band bottom 0.15 eV above r²SCAN's, whose gap is 2.08 eV with the supercell's settings. Unless it is said below, a deep level stays put while those edges move, so its depth changes by that edge's shift.", "At the level (+1/0) the electron is localised on a single Zr (one with 8 S neighbours). Its energy is taken from the orbital that it fills, in the distorted cell with that orbital empty, since r²SCAN would spread it out, and moves with the conduction-band bottom from r²SCAN to HSE06. It isn't known whether the defect can turn negative, since no starting structure put a second electron into the first one's distortion.", "At a charge of +1, it has 8 S at 2.59 to 3.02 Å and 1 Cu at 2.95 Å, where Y had 8 S at 2.76 to 3.14 Å and 1 Cu at 3.11 Å. At a charge of 0 the defect has the localised electron. 73% of its orbital is on one Zr. The Zr's 8 bonds to S, of 2.59 to 3.02 Å, change by between −0.05 and +0.14 Å.", "At a charge of 0 the defect can capture a hole from the valence-band top, which frees 1.98 eV. The atoms then move, by 1.8 amu^½ Å in mass-weighted distance, and give 0.32 eV to phonons, so the emission peaks at 1.66 eV. Of that relaxation, 0.14 eV is the correction for the cell's size, mostly for the ions' polarisation beyond it. The motion and its forces are only those within the cell. By the forces that set off that motion, the phonons' mean energy is 31 meV, and so the Huang–Rhys factor is 10. That makes the band 0.23 eV wide at half its height in the cold, and 0.32 eV at 300 K. The two states' parabolas cross 2.2 eV up, which is the classical barrier to capture without light. Any error in HSE06's gap passes into these energies. Stiff modes rule the phonons' mean energy, so the Huang–Rhys factor is a lower bound. This isn't the light of a transition within Zr's own d or f shells, which wasn't calculated. In our tests in GaN, this method's emission peaks were 0.15 to 0.9 eV too low.", "Where Zr has a partly filled d or f shell, its levels are less sure, since r²SCAN misplaces such a shell. At a charge of −1 the extra electrons spread widely from each of the search's usual starting structures that settled in PBEsol, whose conduction band lies too low. So four distorted starting structures were relaxed again at a k-point where that band lies 0.30 eV higher. None gave a settled structure with those electrons localised in the gap. A DX centre isn't ruled out.", "With the Fermi level less than 0.88 eV above the valence-band top its energy is below zero, so it would form until it had pushed the Fermi level back.", "At a charge of −1, where it isn't stable, the last carriers may be the band's own, which only so small a cell holds near the defect. Only the nearest neighbours are listed, so longer bonds may be left out. HSE06 often makes so wide a gap too narrow, by a few tenths of an eV or, in the widest, by over 2 eV, so levels may lie further from one edge or both than is given, and one just inside the true gap may be missed. The edges' error also passes into the formation energies of charged states, and of those with a shallow or localised carrier."], "on_the_method": {"known_error": "Twenty donors' levels were 0.15 eV from measured ones on average, but the seven deeper than 0.1 eV were 0.4 off and the worst 1.4; formation energies were 0.5 eV off for Schottky and Frenkel pairs, nearly all in halides, and a like calculation of neutral oxygen vacancies was 0.8 eV off."}}, "run_times": {"this_property": ["Our DFT code, r²SCAN single point (24 atoms, 36 k-points): 24 s on 4 vCPUs (Intel Xeon).", "Our DFT code, HSE06 single point with band energies (24 atoms, 36 k-points, bands at 2 k-points): 3.7 min on 16 vCPUs (Intel Xeon).", "Our DFT code, r²SCAN single point with band energies (24 atoms, 45 k-points, bands at 4 k-points): 35 s on 4 vCPUs (Intel Xeon).", "Our DFT code, r²SCAN DFPT Γ-point phonons, permittivity and Born charges with their ground state (24 atoms, 45 k-points, further k-points of its own for the field's response): 1.9 min on 16 vCPUs (AMD EPYC).", "pydefect, finite-size charge corrections, 17 runs: 2 to 5 s each on 4 vCPUs (AMD EPYC), summing to 57 s.", "Its runs, timed or not, include those on the perfect crystal, and any on an element, but not those behind its hull of competing phases."]}}